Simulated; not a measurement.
{"formula": "AgCd2InS4", "space_group": "I-42m", "property": "Seebeck coefficient against doping and temperature", "of": {"carriers": "holes"}, "method": {"name": "Boltzmann equation at a constant relaxation time, on HSE06's bands with spin–orbit coupling, as our own script fitted them to its levels and r²SCAN's", "program": "The DFT code and BoltzTraP2 26.3.1"}, "notes": ["BoltzTraP2 interpolated the bands from 122 k-points that symmetry leaves distinct, and misses further points near the edges by about 1 meV.", "Each mass is that of one parabolic band with as many holes and the same conductivity or Seebeck coefficient.", "The values without an axis are for grains of all orientations side by side.", "While one sign of carrier conducts, the coefficient depends on how the relaxation time changes with energy, and not on its length. The second set of values has scattering in proportion to the density of states, which in doped crystals missed measurements by more, nearly always falling short, and sometimes had the wrong sign.", "Doping only moves the Fermi level in the static crystal's bands, which is crude at 10²¹ per cm³. Phonon drag and polarons are left out, and whether the crystal can be so doped or so heated isn't calculated.", "The remaining notes are on the crystal's structure and ground state.", "r²SCAN+rVV10 puts Cu's and Ag's filled d levels too high, so such a compound's gap is typically 0.6 to 1.1 eV too narrow, and can close."], "caution": "Some of these results are doubtful; see the notes after them.", "structure": {"cell": {"a": 5.864, "c": 11.463}, "sites": [["Ag", "2a", 0, 0, 0], ["Cd", "4d", 0, 0.5, 0.25], ["In", "2b", 0, 0, 0.5], ["S", "8i", 0.2444, 0.2444, 0.377]], "relaxed_in": "r²SCAN+rVV10", "starting_structure": "a calculated one from the Alexandria database"}, "values": {"net_doping_per_cm3": [1e+18, 1e+19, 1e+20, 1e+21], "seebeck_coefficient_microvolt_per_K": {"300 K": [526, 335, 179, 72], "600 K": [672, 475, 287, 128], "900 K": [740, 542, 346, 167]}, "seebeck_coefficient_with_scattering_by_density_of_states_microvolt_per_K": {"300 K": [404, 216, 82, 34], "600 K": [550, 354, 177, 64], "900 K": [633, 436, 246, 95]}, "seebeck_coefficient_by_axis_microvolt_per_K": {"a": {"300 K": [548, 354, 187, 72], "600 K": [678, 481, 290, 127], "900 K": [741, 543, 347, 166]}, "c": {"300 K": [495, 306, 165, 73], "600 K": [661, 464, 280, 131], "900 K": [737, 539, 346, 170]}}, "conductivity_over_relaxation_time_1e18_per_ohm_m_s": {"300 K": [0.032, 0.31, 2.9, 26], "600 K": [0.027, 0.27, 2.7, 24], "900 K": [0.024, 0.24, 2.4, 22]}, "conductivity_over_relaxation_time_by_axis_1e18_per_ohm_m_s": {"a": {"300 K": [0.028, 0.28, 2.8, 26], "600 K": [0.027, 0.27, 2.7, 24], "900 K": [0.024, 0.24, 2.4, 22]}, "c": {"300 K": [0.039, 0.37, 3.0, 25], "600 K": [0.028, 0.28, 2.7, 23], "900 K": [0.024, 0.24, 2.4, 21]}}, "fermi_level_below_the_valence_band_top_eV": {"300 K": [-0.08, -0.02, 0.06, 0.2], "600 K": [-0.24, -0.13, 0.0, 0.17], "900 K": [-0.44, -0.26, -0.08, 0.14]}, "conductivity_mass_in_electron_masses": {"300 K": [0.88, 0.9, 0.98, 1.1], "600 K": [1.0, 1.0, 1.1, 1.2], "900 K": [1.2, 1.2, 1.2, 1.3]}, "seebeck_mass_in_electron_masses": {"300 K": [1.3, 1.3, 1.7, 2.5], "600 K": [2.0, 2.0, 2.1, 2.5], "900 K": [2.2, 2.2, 2.3, 2.4]}, "highest_power_factor_over_relaxation_time_1e10_W_per_m_K2_s": {"300 K": 14, "600 K": 40, "900 K": 61}, "doping_at_that_power_factor_per_cm3": {"300 K": 6e+20, "600 K": 9e+20, "900 K": 1e+21}, "seebeck_coefficient_at_that_power_factor_microvolt_per_K": {"300 K": 93, "600 K": 133, "900 K": 167}, "with_a_coefficient_of_at_least_100_microvolt_per_K": {"highest_power_factor_over_relaxation_time_1e10_W_per_m_K2_s": {"300 K": 14}, "doping_at_that_power_factor_per_cm3": {"300 K": 5e+20}, "seebeck_coefficient_at_that_power_factor_microvolt_per_K": {"300 K": 100}}, "gap_of_these_bands_eV": 1.77}, "ground_state": {"method": "r²SCAN+rVV10", "program": "dft", "energy_above_hull_meV_per_atom": 5, "magnetic_order": "none"}, "notes_on_the_results": {"notes": ["The bands are r²SCAN's, corrected by a fit to HSE06's own levels at 52 k-points. Near the edges the fit misses a point that is left out of it by about 2 meV, on average.", "The bands have a gap of 1.77 eV, against a gap of 1.13 eV in r²SCAN with spin–orbit coupling.", "Within 0.3 eV of their top, the valence bands have maxima at Γ (one valley) and at Γ (one valley, shared by 2 bands, 0.11 eV lower).", "The highest power factor is sought among the dopings of 10¹⁷ to 10²¹ per cm³ that give the coefficient the carriers' own sign, and leave the Fermi level within 0.5 eV of the gap. At 900 K it is still rising at one of those limits. At 300 K its coefficient is under 100 μV/K in size, so the carriers' own conduction of heat would leave a poor thermoelectric."], "on_the_method": {"known_error": "In our only tests with gaps over 1 eV in r²SCAN, on three oxides and TiCoSb, whose gaps reach 2.2 eV, it fell short of all 14 measured coefficients, typically by a third."}}, "run_times": {"this_property": ["r²SCAN single point, 2 runs (8 atoms): 9 s (75 k-points) and 10 s (200 k-points) on 4 vCPUs (AMD EPYC).", "r²SCAN single point with band energies, 2 runs (8 atoms, 75 k-points): 7 s (bands at 3 k-points) and 15 s (bands at 49 k-points) on 4 vCPUs (AMD EPYC).", "r²SCAN+SOC single point with band energies, 4 runs (8 atoms, 75 k-points): from 9 s (bands at 15 k-points) to 21 s (bands at 48 k-points) on 16 vCPUs (AMD EPYC), summing to 64 s.", "r²SCAN+SOC single point with band energies, 2 runs (8 atoms, 75 k-points): 20 s (bands at 5 k-points) and 30 s (bands at 12 k-points) on 4 vCPUs (AMD EPYC).", "Gaussian-process model of a hybrid's correction to the bands, 3 runs: 1 to 2 s each on 4 vCPUs (AMD EPYC), summing to 4 s.", "HSE06+SOC single point with band energies, 2 runs (8 atoms, 16 k-points, light settings): 2.3 min (bands at 20 k-points) and 2.8 min (bands at 27 k-points) on 16 vCPUs (AMD EPYC).", "BoltzTraP2, band interpolation and Boltzmann transport (8 atoms, 10 bands, 122 irreducible k-points): 9 s on 4 vCPUs (AMD EPYC).", "BoltzTraP2, band interpolation and search for valleys (8 atoms, 10 bands, 122 irreducible k-points): 9 s on 4 vCPUs (AMD EPYC).", "Together these used 1.8 vCPU-hours."]}}